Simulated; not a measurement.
{"formula": "MgSc2F8", "space_group": "C2/m", "property": "spin–orbit splittings at the band edges", "method": {"name": "r²SCAN with spin–orbit coupling", "program": "dft", "known_error": "In our tests on 11 semiconductors with no atom heavier than tellurium, r²SCAN's split-off energies were typically 5% under the measured ones (in Carrier and Wei, arXiv:cond-mat/0403409), while its gaps are usually too narrow, and its spin splittings have had only one test against measurement (Sakano et al., arXiv:1205.3005)."}, "notes": ["The bands, and so the gap, were made self-consistent with spin–orbit coupling, with no atom moved.", "The crystal has an inversion, which with time reversal keeps every level twofold, so no band's spins are split.", "Coordinates of k are in the reciprocal axes of the conventional cell.", "The remaining notes are on the crystal's structure and ground state.", "The gap of a halide in r²SCAN is typically 25 to 35% too narrow, by our tests."], "values": {"r²SCAN_gap_without_the_coupling_eV": 6.86, "r²SCAN_gap_with_the_coupling_eV": 6.86, "valence_top_at": "zone-boundary point k = (0, 0, 0.5)", "conduction_bottom_at": "zone-boundary point k = (1, 0, −0.5)", "valence_spin_splitting_meV": 0, "valence_spin_splitting_coefficient_α_eV_Å": 0, "conduction_spin_splitting_meV": 0, "conduction_spin_splitting_coefficient_α_eV_Å": 0}, "structure": {"cell": {"a": 8.564, "b": 6.492, "c": 4.845, "beta": 105.91}, "sites": [["Mg", "2a", 0, 0, 0], ["Sc", "4i", 0.3207, 0, 0.5758], ["F", "4i", 0.1513, 0, 0.776], ["F", "4i", 0.4321, 0, 0.2431], ["F", "8j", 0.146, 0.1954, 0.2801]], "relaxed_in": "r²SCAN", "starting_structure": "a calculated one from the Alexandria database"}, "ground_state": {"method": "r²SCAN", "program": "dft", "energy_above_hull_meV_per_atom": 30, "magnetic_order": "none"}, "notes_on_the_results": {"notes": ["Without the coupling, neither edge is a threefold level that lies clear of the other bands, so no split-off energy is given."]}, "run_times": {"this_property": ["r²SCAN+SOC single point with band energies (11 atoms, 75 k-points, with a search for the band edges over many further k-points): 10 s on 16 vCPUs (AMD EPYC)."]}}